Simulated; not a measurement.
{"formula": "HfIn", "space_group": "P2/m", "property": "electric field gradients and quadrupole couplings", "method": {"name": "r²SCAN", "program": "dft", "known_error": "In our tests on 74 crystals, 83 quadrupole couplings of various elements lay typically 10% from the measured ones, and within 25% four times in five, though small ones can be far off."}, "notes": ["The gradients are for atoms at rest. Vzz is the tensor's principal value of largest size. A coupling is the size of eQVzz/h, for the isotope's tabulated quadrupole moment Q (Stone, IAEA, INDC(NDS)-0833, 2021). A site's number counts its element's sites in the structure's order.", "Spin–orbit coupling is left out, which can move the gradients at and beside Hf and In. In our tests it moved some heavy elements' by next to nothing, and Bi's in Bi₂Se₃ by over half."], "caution": "Some of these results are doubtful; see the notes after them.", "structure": {"cell": {"a": 5.386, "b": 3.128, "c": 7.862, "beta": 103.2}, "sites": [["Hf", "1a", 0, 0, 0], ["Hf", "2m", 0.2135, 0, 0.6735], ["In", "1e", 0.5, 0.5, 0], ["In", "2n", 0.278, 0.5, 0.3373]], "relaxed_in": "r²SCAN", "starting_structure": "a calculated one from the Alexandria database"}, "values": {"sites": {"Hf1": {"Vzz_1e21_V_per_m2": 19.7, "asymmetry": 0.1, "isotope": "177Hf", "quadrupole_coupling_size_MHz": 1607, "highest_NQR_line_MHz": 344}, "Hf2": {"Vzz_1e21_V_per_m2": 8.56, "asymmetry": 0.64, "isotope": "177Hf", "quadrupole_coupling_size_MHz": 698, "highest_NQR_line_MHz": 143}, "In1": {"Vzz_1e21_V_per_m2": -16.8, "asymmetry": 0.26, "Vzz_axis": "at 45° to its shortest bond (to Hf)", "isotope": "115In", "quadrupole_coupling_size_MHz": 314, "highest_NQR_line_MHz": 52.0}, "In2": {"Vzz_1e21_V_per_m2": -7.59, "asymmetry": 0.5, "Vzz_axis": "at 31° to its shortest bond (to Hf)", "isotope": "115In", "quadrupole_coupling_size_MHz": 142, "highest_NQR_line_MHz": 23.1}}}, "ground_state": {"method": "r²SCAN", "program": "dft", "energy_above_hull_meV_per_atom": 60, "magnetic_order": "none"}, "notes_on_the_results": {"notes": ["By Löwdin's projections, In1's p orbital along the axis of Vzz holds 0.95 electrons, and the two across it 0.69 each on average; In2's p orbital along the axis of Vzz holds 0.86 electrons, and the two across it 0.75 each on average. These counts move charge from anions to cations, so they compare only between sites with like neighbours, and to about 0.03 electron. In our tests such counts followed large changes of a gradient, but not always those of about 10%.", "At Hf1 and Hf2, a coarser mesh of k-points may change the gradient by up to a quarter, or by 0.04 × 10²¹ V/m² where it is small.", "The remaining notes are on the crystal's structure and ground state.", "The crystal lies 60 meV per atom above another structure of this formula, one built by analogy with a form of ZrIn, in space group P4/mmm."]}, "run_times": {"this_property": ["r²SCAN single point with electric field gradients, 2 runs (6 atoms): 27 s (1,400 k-points) and 79 s (3,042 k-points) on 16 vCPUs (Intel Xeon).", "r²SCAN single point (6 atoms, 700 k-points): 70 s on 4 vCPUs (Intel Xeon).", "Together these used 33 vCPU-minutes."]}}